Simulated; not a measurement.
{"formula": "C4H6ClLiN2", "space_group": "Pca2_1", "property": "relaxed structure and formation energy", "method": {"name": "r²SCAN+rVV10", "program": "dft", "known_error": "On molecular and organic crystals with hydrogen in our tests, none with a Hubbard U, it put 14 formation energies 0.1 eV per atom below their measured enthalpies, and made volumes 5% too small, on average. Its competing phases and elements may have used any of our builds. Put on one zero, their energies agreed within 0.13 meV per atom in nine of ten, but about one magnetic run in fifty ended in another state."}, "notes": ["The hull is built from a list of measured and predicted phases of these elements, in the same method. Most of those were relaxed by a learned potential and then loosely by DFT, which in a few left the potential's cell as it was.", "The formation energy leaves out zero-point energy, which matters with so much hydrogen.", "An organic compound can lie far above the hull and still keep, since its bonds change only over high barriers.", "The groups are judged by their atoms' distances, and leave out bonds to metals.", "A label such as C1 counts that element's sites, in the structure's order.", "The formation energy is relative to bcc Li, graphite, N₂ molecules, H₂ molecules and Cl₂ molecules.", "Our list of phases has no other structure of this formula, so none was compared.", "The gap in r²SCAN+rVV10 is typically 20 to 30% too narrow, by our tests."], "values": {"formation_energy_eV_per_atom": -0.313, "energy_above_hull_meV_per_atom": 210, "cohesive_energy_eV_per_atom": 4.41, "band_gap_eV": 5.13, "gap_is_direct": true, "least_direct_gap_eV": 5.13, "density_g_per_cm3": 1.22, "volume_Å3_per_atom": 12.15, "magnetic_order": "none", "covalent_groups_of_non_metals_per_formula_unit": {"C2H3N": 2}, "dimensions_of_bonding": 1, "is_polar": true, "nearest_neighbours_Å": {"C–H": 1.09, "C–N": 1.15, "Li–N": 2.02, "Li–Cl": 2.31}, "neighbours": {"Li": "2 N at 2.02 and 2.04 Å (109° apart) and 2 Cl at 2.31 Å [LiN₂Cl₂ tetrahedron, angles 107 to 115°]", "C1 and C3": "3 H at 1.09 to 1.10 Å and 1 C at 1.44 Å", "C2 and C4": "1 N at 1.15 Å and 1 C at 1.44 Å (N–C–C 179°)", "N1 and N2": "1 C at 1.15 Å and 1 Li at 2.02 to 2.04 Å", "H1, H2, H3, H4, H5 and H6": "1 C at 1.09 to 1.10 Å", "Cl": "2 Li at 2.31 Å (141° apart)"}, "lowest_mixture_of_other_formulas": [{"formula": "Li(NH3)Cl", "space_group": "Cmc2_1", "share_of_atoms": 0.429, "formation_energy_eV_per_atom": -0.976, "structure_is_by_analogy": true}, {"formula": "NH3", "space_group": "P2_13", "share_of_atoms": 0.286, "formation_energy_eV_per_atom": -0.365, "structure_is_from": "the Materials Project"}, {"formula": "C", "share_of_atoms": 0.286}], "energy_above_that_mixture_meV_per_atom": 210}, "measured": ["Measured at 170 K: a = 7.752 Å, b = 12.568 Å and c = 7.593 Å (Chivers et al., Inorganic Chemistry, 2001; COD 4319510). The relaxed volume is 8.1% smaller. In the measured cell, the relaxed fractional coordinates put every atom but H within 0.27 Å of its measured place, and every H within 0.40 Å. A measured place of H is often rough, above all where it was found with X-rays, which hardly see H and put it too near the atom that it is bonded to. One C atom's nearest N in the measured crystal lies at 1.13 Å, and in the relaxed one those two lie 1.15 Å apart. Either the calculation or the measurement may be at fault, since published coordinates are often much less sure than the cell.", "Measured: volume 13.21 Å³/atom (170 K, diffraction)."], "structure": {"cell": {"a": 7.314, "b": 12.558, "c": 7.405}, "sites": [["Li", "4a", 0.0927, 0.2463, 0], ["C", "4a", 0.0432, 0.8801, 0.0411], ["C", "4a", 0.0481, 0.9942, 0.0242], ["C", "4a", 0.0826, 0.5476, 0.0289], ["C", "4a", 0.2288, 0.6219, -0.0008], ["N", "4a", 0.0535, 0.0856, 1.0103], ["N", "4a", 0.1517, 0.6804, 0.4777], ["H", "4a", -0.0303, 0.5884, 0.097], ["H", "4a", 0.0009, 0.8435, 0.9137], ["H", "4a", 0.0552, 0.1436, 0.6446], ["H", "4a", 0.0343, 0.5173, 0.8995], ["H", "4a", 0.1321, 0.4806, 0.1101], ["H", "4a", 0.1786, 0.8507, 0.0776], ["Cl", "4a", 0.22, 0.3035, 0.2688]], "relaxed_in": "r²SCAN+rVV10", "before_relaxation": {"source": "a measured one from the Crystallography Open Database", "space_group": "Pca2_1", "cell": {"a": 7.752, "b": 12.568, "c": 7.593}, "sites": [["Li", "4a", 0.105, 0.2492, 0], ["C", "4a", 0.0513, 0.8803, 0.007], ["C", "4a", 0.0539, 0.9962, 0.0001], ["C", "4a", 0.0984, 0.5566, 0.003], ["C", "4a", 0.2491, 0.6251, 0.006], ["N", "4a", 0.0583, 0.086, 0.9963], ["N", "4a", 0.1335, 0.6778, 0.495], ["H", "4a", 0.003, 0.5918, 0.0648], ["H", "4a", 0.0281, 0.8518, 0.8896], ["H", "4a", 0.0392, 0.1431, 0.5887], ["H", "4a", 0.0649, 0.5426, 0.881], ["H", "4a", 0.1254, 0.4893, 0.0621], ["H", "4a", 0.1635, 0.8543, 0.0487], ["Cl", "4a", 0.2495, 0.3014, 0.2491]]}}, "notes_on_the_results": {"notes": ["DFT reaches this structure both by itself and after a learned potential has taken the relaxation's first steps. No distortion of lower symmetry was looked for, except any that an order of spins or orbitals brings, so the crystal may be unstable against one.", "Its volume ends 8% smaller than in the measured structure from which it began. The calculation leaves out thermal and zero-point expansion.", "Through its 2 N and 2 Cl, Li shares corners with 2 Li (Li–Cl–Li 141°). That count leaves out C.", "The strongest bonds, judged by their lengths, form chains, and the shortest contact between those is H–H at 2.46 Å. Between atoms other than H it is C–C at 3.36 Å.", "The relaxed crystal is itself among the listed phases, and the Materials Project or the COD lists a sample in its space group.", "No moments survive from a start with parallel spins.", "The band gap is direct, at the zone-boundary point k = (0, 0.5, 0). Here k is in the reciprocal axes of the conventional cell."]}, "run_times": {"relaxation_and_ground_state": ["The learned potential PET-MAD, first guess at the structure, which DFT may not use (56 atoms): 25 s on 4 vCPUs (AMD EPYC).", "r²SCAN+rVV10 single point, 2 runs (56 atoms, 18 k-points, spin-polarised): 21 to 24 s each on 16 vCPUs (AMD EPYC).", "r²SCAN+rVV10 relaxation, 3 runs (56 atoms): from 17 s (75 k-points, 2 steps) to 46 s (18 k-points, 10 steps) on 16 vCPUs (AMD EPYC), summing to 91 s.", "r²SCAN+rVV10 single point with band energies, 2 runs (56 atoms, 18 k-points): 15 s (bands at 4 k-points) and 29 s (bands at 37 k-points) on 16 vCPUs (AMD EPYC).", "Together these used 50 vCPU-minutes."]}}